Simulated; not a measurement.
{"formula": "Mo", "space_group": "Im-3m", "property": "the elastic constants, and the bulk, shear and Young's moduli", "method": {"name": "small strains, starting from the crystal as relaxed in RPBE", "program": "our DFT code", "run_in": "RPBE", "as_run": ["Our DFT code strained the relaxed crystal, in RPBE."], "in_general": "The cell is strained slightly along each independent direction, its atoms are relaxed, and the elastic constants are read from the stresses, in the ground state's own method and magnetic order. The moduli are Hill's means for a dense polycrystal at 0 K. They say how a perfect crystal gives at first, and nothing of when it yields or breaks. Our DFT code, VASP or ABINIT gives the forces and stresses, and our own scripts fit the constants to them. Outside our DFT code they also relax the atoms, and they correct VASP's stress for its cutoff."}, "notes": ["Our DFT code strained the relaxed crystal, in RPBE."], "structure": {"cell": {"a": 3.175}, "sites": [["Mo", "2a", 0, 0, 0]], "relaxed_in": "RPBE", "starting_structure": "a measured one from the Crystallography Open Database"}, "values": {"bulk_modulus_in_GPa": 251, "shear_modulus_in_GPa": 116, "Young's_modulus_in_GPa": 300}, "notes_on_the_results": {"notes": ["Elastic constants in GPa (atoms relaxed under strains of about 2%): C₁₁ = 448, C₁₂ = 152, C₄₄ = 97.9.", "A polycrystal, by Hill's mean: bulk modulus 251 GPa, shear modulus 116 GPa, Young's modulus 300 GPa, Poisson's ratio 0.30."]}, "run_times": {"this_calculation": ["Our DFT code, RPBE relaxation in a fixed cell for the elastic constants, 2 runs (1 atom, 30×30×30 k-mesh, 1 step): 6 to 7 s each on 4 vCPUs (AMD EPYC)."]}}